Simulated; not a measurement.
{"fragment": "cyclo[CH2CH2CHCHCH]", "formula": "C5H7", "face": "C49-TiSi₂(021)", "about": "Part of a network of reactions for the thermal atomic layer deposition of TiSi2 on itself. The slab was cut from the crystal at rev-vdW-DF2's lattice (a = 3.537, b = 13.585, c = 3.572 Å), and is 8.6 Å thick, with its lowest 56% of atoms held and Si outermost. In rev-vdW-DF2 it had the lowest surface energy, by only 0.1%, of 34 endings of 9 low-index faces that aren't polar, each in its smallest cell, at chemical potentials midway between those of the film's equilibria with its two neighbouring solids. In rev-vdW-DF2's tests of this slab with Cl, CO and an adatom, a finer k-mesh than the energies' moved an energy of adsorption by up to 0.010 eV (0.7%), a wider cell (where the site was the same) by 0.01 eV (0.8%), and more held layers by 0.04 eV (3.3%), where the percentages are of those energies' mean size. By rev-vdW-DF2's static energies this ending would take up more Si even at the film's Si-poor limit, so a lone fragment here binds to a face that would probably be partly covered. The solid TiSi2 of a cycle's reactions is the usual form, against which this one's static energy is -0.015 eV an atom in rev-vdW-DF2. The film is taken to be this form of the crystal, though it may grow in another, or be amorphous.", "method": "Plane-wave PAW DFT. rev-vdW-DF2 made the structures and vibrations, from starts that learned potentials proposed, and r²SCAN+rVV10, optB88-vdW and RPBE are single points on those structures. optB88-vdW is close kin to rev-vdW-DF2, so their agreement shows little, and RPBE has no dispersion, so it binds large fragments too weakly. A star marks what is adsorbed. Each fragment is alone in its cell on a clean face, where a film that grows is crowded and rough. Energies are electronic, with no zero-point energy unless they say so. The slab is Ti30Si60, with its lowest 50 atoms held, in a cell of 1.36 nm² by 25 Å, with a dipole correction. Its k-mesh is 2×2 shifted for structures and 3×3 for energies, which are extrapolated from a Gaussian smearing of 0.2 eV. Each energy had a search for lower electronic states. rev-vdW-DF2's also tested for a magnet, and the other methods have spin only where it found one. Free molecules and solids were relaxed in rev-vdW-DF2 too, in cells and meshes of their own, and each method has one cutoff for them and the slab. Atoms count as bonded within 1.22 times the sum of their covalent radii plus 0.1 Å, and hollows of different stacking aren't told apart. Wavenumbers are with the slab held still, so by the reduced mass the stretch of a bond to one of its atoms is too low, by up to about half where that atom is much the lighter.", "search": "The learned potential PET-MAD relaxed 112 starts, which were made by docking it at random sites. It then tried 96 changes to the lowest. Another learned potential relaxed 144 more starts. DFT relaxed 5 of the proposed structures.", "known_errors": ["Against 9 binding energies of H, O and small molecules on Ru, Rh and Ir, derived from measurements, the mean absolute error was 0.33 eV (29% of the mean size) in rev-vdW-DF2, 0.49 (43%) in r²SCAN+rVV10, 0.33 (29%) in optB88-vdW and 0.29 (25%) in RPBE. In rev-vdW-DF2, all of them were too strong. RPBE's error is mostly that of NH₃ and two alkanes, which it binds too weakly or not at all. In rev-vdW-DF2, 7 differences between them of over 0.2 eV (0.61 on average) were 25% off, and 100% had the right sign. So rev-vdW-DF2 missed our pass mark (0.2 eV and 25%, with differences under 50% off and 85% right in sign). Trends between faces are barely tested. No measured case had a halogen, a precursor or a large ligand, or was on Mo or a compound.", "A random 75 early fragments were searched again, about three times as hard and from another seed. In rev-vdW-DF2 that found a state over 0.1 eV lower (3% of a mean formation energy) in 6 of them, by at most 0.8 eV. The larger ones among them had had about 50 to 65 starts on PET-MAD, where later ones have 112."], "formation_energy_eV": {"reaction": "5 CH4(g) → cyclo[CH2CH2CHCHCH]* + 6.5 H2(g)", "rev-vdW-DF2": 4.32, "r²SCAN+rVV10": 4.89, "optB88-vdW": 4.3, "RPBE": 5.94, "range": "1.64 eV, 34% of their mean size (0.59 eV without RPBE)", "signs": "agree"}, "in_rev-vdW-DF2": {"bonded": "C to 1 Si", "bonds_to_the_slab_Å": {"C3–Si(s)": [1.93]}, "own_bonds_Å": {"C1–C3": 1.5, "C3–C5": 1.55, "C5–C8": 1.55, "C1–C11": 1.36, "C8–C11": 1.51}, "bader_charge_e": -0.64, "bader_charges_e": {"C1": -0.14, "C3": -0.59, "C5": 0.04, "C8": 0.03, "C11": -0.09}, "work_function_eV": {"clean": 4.95, "with_it": 4.43}, "largest_move_of_a_slab_atom_Å": 0.3, "poses_and_their_eV_above_it_on_the_structures_mesh": [["C to 1 Si", 0.0], ["C to 1 Si", 0.03], ["C to 2 Ti; C to 1 Si and 1 Ti (×2)", 0.04], ["C to 1 Si and 2 Ti; C to 1 Si and 1 Ti (×2)", 0.14], ["C to 1 Si (×2)", 0.26]], "structure_Å": "C1 0.00 0.00 1.62; H2 -0.60 0.88 1.42; C3 -0.56 -1.39 1.55; H4 -1.59 -1.45 1.94; C5 0.44 -2.23 2.38; H6 0.63 -3.23 1.96; H7 0.01 -2.38 3.39; C8 1.73 -1.38 2.47; H9 2.16 -1.38 3.49; H10 2.52 -1.76 1.80; C11 1.28 0.00 2.08; H12 1.86 0.91 2.27; Si(s) -0.72 -1.79 -0.33"}, "run_times": ["a search for a fragment's poses with the learned potential PET-MAD (102 atoms): 522 s on 16 vCPUs (AMD EPYC).", "relaxations with a learned potential, and not DFT (102 atoms): 22 s on one shared H100.", "rev-vdW-DF2 relaxation of a slab, 6 runs (90 to 102 atoms): 52 to 839 s each on 16 vCPUs (AMD EPYC, Intel Xeon).", "rev-vdW-DF2 single point on a slab, with a search for lower electronic states, 3 runs (90 to 102 atoms): 31 to 406 s each on 16 vCPUs (AMD EPYC, Intel Xeon).", "r²SCAN+rVV10 single point on a slab, with a search for lower electronic states, 2 runs (90 to 102 atoms): 119 to 396 s each on 16 vCPUs (AMD EPYC, Intel Xeon).", "optB88-vdW single point on a slab, with a search for lower electronic states, 2 runs (90 to 102 atoms): 33 to 83 s each on 16 vCPUs (AMD EPYC).", "RPBE single point on a slab, with a search for lower electronic states, 2 runs (90 to 102 atoms): 44 s each on 16 vCPUs (AMD EPYC).", "rev-vdW-DF2 force constants of an adsorbate by finite differences in the DFT code, 2 runs (102 atoms): 862 to 1,361 s each on 16 vCPUs (Intel Xeon)."]}